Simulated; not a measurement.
{"formula": "Sc3Co2Ga4", "space_group": "C2/m", "property": "electric field gradients and quadrupole couplings", "method": {"name": "r²SCAN", "program": "dft", "known_error": "In our tests on 74 crystals, none a known magnet or with a U, 83 quadrupole couplings lay typically 10% from the measured ones, but small ones can be far off, and in four salts with nearly degenerate d orbitals Fe's Mössbauer splittings were mostly 1.6 to 3 times too large."}, "notes": ["The gradients are for atoms at rest. Vzz is the tensor's principal value of largest size. A coupling is the size of eQVzz/h, for the isotope's tabulated quadrupole moment Q (Stone, IAEA, INDC(NDS)-0833, 2021). A site's number counts its element's sites in the structure's order.", "The gradients are those of the magnetic state, whose order, uneven filling of the orbitals or slight distortion can give a site a gradient or an asymmetry that the structure's symmetry forbids. Where it makes a site's atoms differ, the largest is given. An NQR line leaves out the hyperfine field of that order, which would split it.", "The remaining notes are on the crystal's structure and ground state.", "r²SCAN puts the magnetic metals Cr, Fe and Co too low in energy beside many of their compounds, so one that has been made can seem unstable, most of all where that element is among its competing phases.", "r²SCAN can give a metal moments that are too large, or that the real one lacks, and can choose the wrong order."], "caution": "Some of these results are doubtful; see the notes after them.", "structure": {"cell": {"a": 10.009, "b": 4.122, "c": 7.845, "beta": 109.78}, "sites": [["Sc", "2a", 0, 0, 0], ["Sc", "4i", 0.3629, 0, 0.3174], ["Co", "4i", 0.3217, 0, 0.6473], ["Ga", "4i", 0.0881, 0, 0.4048], ["Ga", "4i", 0.2814, 0, 0.9269]], "relaxed_in": "r²SCAN", "starting_structure": "a calculated one from the Alexandria database"}, "values": {"sites": {"Sc1": {"Vzz_1e21_V_per_m2": -1.01, "asymmetry": 0.81, "isotope": "45Sc", "quadrupole_coupling_size_MHz": 5.39, "highest_NQR_line_MHz": 1.07}, "Sc2": {"Vzz_1e21_V_per_m2": -0.72, "asymmetry": 1.0, "isotope": "45Sc", "quadrupole_coupling_size_MHz": 3.81, "highest_NQR_line_MHz": 0.729}, "Co": {"Vzz_1e21_V_per_m2": 3.77, "asymmetry": 0.81, "isotope": "59Co", "quadrupole_coupling_size_MHz": 38.3, "highest_NQR_line_MHz": 7.63}, "Ga1": {"Vzz_1e21_V_per_m2": -7.43, "asymmetry": 0.29, "Vzz_axis": "along b", "isotope": "69Ga", "quadrupole_coupling_size_MHz": 30.7, "highest_NQR_line_MHz": 15.6}, "Ga2": {"Vzz_1e21_V_per_m2": -4.93, "asymmetry": 0.4, "Vzz_axis": "at 15° to its shortest bond (to Co)", "isotope": "69Ga", "quadrupole_coupling_size_MHz": 20.4, "highest_NQR_line_MHz": 10.5}}}, "ground_state": {"method": "r²SCAN", "program": "dft", "energy_above_hull_meV_per_atom": 59, "magnetic_order": "antiferromagnetic"}, "notes_on_the_results": {"notes": ["By Löwdin's projections, Ga1's p orbital along the axis of Vzz holds 0.98 electrons, and the two across it 0.86 each on average; Ga2's p orbital along the axis of Vzz holds 0.93 electrons, and the two across it 0.87 each on average. These counts move charge from anions to cations, so they compare only between sites with like neighbours, and to about 0.03 electron. In our tests an imbalance of under 0.2 electron followed the gradient poorly.", "At Sc1, Sc2 and Co, a coarser mesh of k-points may change the gradient by up to a quarter, or by 0.04 × 10²¹ V/m² where it is small.", "Where the asymmetry is near 1, Vzz's sign and axis say little.", "The remaining notes are on the crystal's structure and ground state.", "In its magnetic order, a distortion shifts atoms by up to 0.03 Å, which is averaged out in the structure that is given."]}, "run_times": {"this_property": ["r²SCAN single point with electric field gradients, 2 runs (18 atoms, spin-polarised): 87 s (324 k-points) and 3.3 min (672 k-points) on 16 vCPUs (AMD EPYC).", "r²SCAN single point (18 atoms, 324 k-points, spin-polarised): 2.3 min on 16 vCPUs (AMD EPYC).", "Together these used 1.9 vCPU-hours."]}}